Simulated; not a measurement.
{"material": "amorphous Ta₁O₁.₈₂N₀.₄₅ on 4H-SiC", "family": "amorphous insulators on GaN and silicon carbide", "design": {"channel": "4H-SiC", "host": "Ta", "guest": null, "share": 0.2, "nitrogen": 0.2}, "what": "one periodic stack of amorphous Ta₁O₁.₈₂N₀.₄₅ and 4H-SiC(0001), with two interfaces", "formula": "Ta29C120H24N15O62Si120", "method": "Quenched from the melt with the learned potential PET-MAD, and partly relaxed in r²SCAN with the channel's inner planes held. The barriers use this stack's line-up, HSE06 edges for the channel, and dielectric-dependent PBE0 edges for the vibrating glass. The channel is two mirrored halves, whose backs are capped with hydrogen and face each other across a gap.", "check_against_measurements": {"summary": "Barriers for holes were compared with 18 photoemission values from three groups, mostly of simple oxides on GaN. A change of insulator within one group's values was 0.63 eV off, against 1.03 eV for predicting no change, but among the metal oxides alone it was hardly better than predicting no change. Barriers for electrons failed the same check (1.6 eV off, no better than no change), and oxynitrides, the interface's own dipole and the other properties are unchecked.", "properties": {"barrier for holes": {"bar": "missed, with an error in a change of 0.63 eV, where 0.5 was allowed and predicting no change gives 1.03", "least_change_taken_as_resolved": "0.65 eV"}}, "failed": {"barrier for electrons": "an error in a change of 1.63 eV, against a bar of 0.50 and 1.60 for predicting no change"}}, "known_limit": "Against 12 measured cases on GaN and SiC, ten of this method's conduction edges were within about 0.8 eV, as often high as low. MgO's was about 3 eV too low, and that of an oxide of Al and Ti 1.5 eV too high. So a change in the barrier for electrons between insulators was no better than predicting none.", "caveats": ["By our own rule, a cell is partly crystallised if its cations' strongest Bragg peak is over half a perfect crystal's. Glassy ones have 0.15 to 0.4 of it, and some lie between.", "The hybrid's gaps of these glasses can miss those of real films by about 2 eV either way. Silica's is 9.9 eV against a measured 8.9 (Afanas'ev and Stesmans, 2000), and MgO's barriers on GaN are 2.3 eV for holes and 0.1 for electrons, against a measured 1.2 and 2.8 (Supardan and colleagues, 2019)."], "quench_ps": 13.8, "partly_crystallised": false, "strongest_bragg_peak_of_the_cations": 0.281, "barriers_ev": {"electrons": -0.09, "holes": 1.126}, "r2scan_gap_at_one_k_point_ev": 1.812, "largest_force_left_ev_angstrom": 0.11, "structure_from_learned_potential": {"lattice_angstrom": [[9.228, 5.328, 0.0], [-9.228, 5.328, 0.0], [0.0, 0.0, 44.912]], "sites_fractional": [["Si", 0.0003, 0.5038, 0.6119], ["Si", 0.1681, 0.8364, 0.6094], ["Si", 0.001, 0.0039, 0.6094], ["Si", 0.1703, 0.3388, 0.6109], ["Si", 0.3362, 0.6738, 0.6092], ["Si", 0.334, 0.172, 0.6104], ["Si", 0.5012, 0.506, 0.6104], ["Si", 0.6675, 0.8396, 0.6097], ["Si", 0.5016, 0.0036, 0.6099], ["Si", 0.6686, 0.3403, 0.6098], ["Si", 0.8317, 0.6718, 0.6097], ["Si", 0.8336, 0.1705, 0.6102], ["C", 0.1659, 0.6683, 0.5963], ["C", 0.3352, 0.005, 0.5967], ["C", 0.1676, 0.1708, 0.5964], ["C", 0.3345, 0.5051, 0.5964], ["C", 0.5021, 0.8391, 0.5953], ["C", 0.5008, 0.3375, 0.5962], ["C", 0.6657, 0.6715, 0.5957], ["C", 0.8351, 0.0054, 0.5957], ["C", 0.6671, 0.1714, 0.5967], ["C", 0.8358, 0.5052, 0.5965], ["C", 0.0014, 0.8366, 0.5962], ["C", 0.0015, 0.3374, 0.5978], ["Si", 0.1658, 0.6663, 0.5542], ["Si", 0.3338, 0.0011, 0.5542], ["Si", 0.1668, 0.1674, 0.5542], ["Si", 0.3336, 0.5008, 0.5543], ["Si", 0.5005, 0.8342, 0.5538], ["Si", 0.5001, 0.334, 0.5542], ["Si", 0.6661, 0.6673, 0.554], ["Si", 0.8336, 0.001, 0.554], ["Si", 0.6665, 0.1672, 0.5542], ["Si", 0.834, 0.501, 0.5543], ["Si", 0.0001, 0.8336, 0.5541], ["Si", 0.0004, 0.3341, 0.5547], ["C", 0.1667, 0.5, 0.5402], ["C", 0.3333, 0.8333, 0.5402], ["C", 0.1667, 1.0, 0.5402], ["C", 0.3333, 0.3333, 0.5402], ["C", 0.5, 0.6667, 0.5402], ["C", 0.5, 0.1667, 0.5402], ["C", 0.6667, 0.5, 0.5402], ["C", 0.8333, 0.8333, 0.5402], ["C", 0.6667, 1.0, 0.5402], ["C", 0.8333, 0.3333, 0.5402], ["C", 0.0, 0.6667, 0.5402], ["C", 0.0, 0.1667, 0.5402], ["Si", 0.1667, 0.5, 0.4981], ["Si", 0.3333, 0.8333, 0.4981], ["Si", 0.1667, 1.0, 0.4981], ["Si", 0.3333, 0.3333, 0.4981], ["Si", 0.5, 0.6667, 0.4981], ["Si", 0.5, 0.1667, 0.4981], ["Si", 0.6667, 0.5, 0.4981], ["Si", 0.8333, 0.8333, 0.4981], ["Si", 0.6667, 1.0, 0.4981], ["Si", 0.8333, 0.3333, 0.4981], ["Si", 0.0, 0.6667, 0.4981], ["Si", 0.0, 0.1667, 0.4981], ["C", 0.1667, 0.6667, 0.484], ["C", 0.3333, 0.0, 0.484], ["C", 0.1667, 0.1667, 0.484], ["C", 0.3333, 0.5, 0.484], ["C", 0.5, 0.8333, 0.484], ["C", 0.5, 0.3333, 0.484], ["C", 0.6667, 0.6667, 0.484], ["C", 0.8333, 0.0, 0.484], ["C", 0.6667, 0.1667, 0.484], ["C", 0.8333, 0.5, 0.484], ["C", 0.0, 0.8333, 0.484], ["C", 0.0, 0.3333, 0.484], ["Si", 0.1667, 0.6667, 0.442], ["Si", 0.3333, 0.0, 0.442], ["Si", 0.1667, 0.1667, 0.442], ["Si", 0.3333, 0.5, 0.442], ["Si", 0.5, 0.8333, 0.442], ["Si", 0.5, 0.3333, 0.442], ["Si", 0.6667, 0.6667, 0.442], ["Si", 0.8333, 0.0, 0.442], ["Si", 0.6667, 0.1667, 0.442], ["Si", 0.8333, 0.5, 0.442], ["Si", 0.0, 0.8333, 0.442], ["Si", 0.0, 0.3333, 0.442], ["C", 1.0, 0.5, 0.4281], ["C", 0.1667, 0.8333, 0.4281], ["C", 0.0, 0.0, 0.4281], ["C", 0.1667, 0.3333, 0.4281], ["C", 0.3333, 0.6667, 0.4281], ["C", 0.3333, 0.1667, 0.4281], ["C", 0.5, 0.5, 0.4281], ["C", 0.6667, 0.8333, 0.4281], ["C", 0.5, 1.0, 0.4281], ["C", 0.6667, 0.3333, 0.4281], ["C", 0.8333, 0.6667, 0.4281], ["C", 0.8333, 0.1667, 0.4281], ["Si", 1.0, 0.5, 0.3859], ["Si", 0.1667, 0.8333, 0.3859], ["Si", 0.0, 0.0, 0.3859], ["Si", 0.1667, 0.3333, 0.3859], ["Si", 0.3333, 0.6667, 0.3859], ["Si", 0.3333, 0.1667, 0.3859], ["Si", 0.5, 0.5, 0.3859], ["Si", 0.6667, 0.8333, 0.3859], ["Si", 0.5, 1.0, 0.3859], ["Si", 0.6667, 0.3333, 0.3859], ["Si", 0.8333, 0.6667, 0.3859], ["Si", 0.8333, 0.1667, 0.3859], ["C", 0.1667, 0.6667, 0.3719], ["C", 0.3333, 0.0, 0.3719], ["C", 0.1667, 0.1667, 0.3719], ["C", 0.3333, 0.5, 0.3719], ["C", 0.5, 0.8333, 0.3719], ["C", 0.5, 0.3333, 0.3719], ["C", 0.6667, 0.6667, 0.3719], ["C", 0.8333, 0.0, 0.3719], ["C", 0.6667, 0.1667, 0.3719], ["C", 0.8333, 0.5, 0.3719], ["C", 0.0, 0.8333, 0.3719], ["C", 0.0, 0.3333, 0.3719], ["H", 0.1667, 0.6667, 0.3481], ["H", 0.3333, 0.0, 0.3481], ["H", 0.1667, 0.1667, 0.3481], ["H", 0.3333, 0.5, 0.3481], ["H", 0.5, 0.8333, 0.3481], ["H", 0.5, 0.3333, 0.3481], ["H", 0.6667, 0.6667, 0.3481], ["H", 0.8333, 0.0, 0.3481], ["H", 0.6667, 0.1667, 0.3481], ["H", 0.8333, 0.5, 0.3481], ["H", 0.0, 0.8333, 0.3481], ["H", 0.0, 0.3333, 0.3481], ["Si", 0.9985, 0.4991, 0.9998], ["Si", 0.1619, 0.8338, 0.9989], ["Si", 0.001, 0.0033, 0.9996], ["Si", 0.1674, 0.3334, 0.0023], ["Si", 0.3326, 0.6665, 0.9998], ["Si", 0.3306, 0.1615, 0.9988], ["Si", 0.5038, 0.5033, 0.9975], ["Si", 0.6601, 0.8364, 0.9996], ["Si", 0.4944, 0.9969, 0.0005], ["Si", 0.6661, 0.3337, 0.9994], ["Si", 0.8325, 0.6739, 0.9987], ["Si", 0.8338, 0.1674, 0.0008], ["C", 0.1648, 0.6671, 0.0128], ["C", 0.3292, 0.9975, 0.0143], ["C", 0.167, 0.1657, 0.0144], ["C", 0.3362, 0.5014, 0.0134], ["C", 0.4957, 0.833, 0.015], ["C", 0.4983, 0.333, 0.0121], ["C", 0.6655, 0.6699, 0.0132], ["C", 0.8325, 0.9999, 0.0134], ["C", 0.6646, 0.1662, 0.0137], ["C", 0.8318, 0.5037, 0.0129], ["C", 0.9983, 0.8357, 0.0137], ["C", 0.9998, 0.3345, 0.015], ["Si", 0.1665, 0.6671, 0.0555], ["Si", 0.3324, 0.9993, 0.056], ["Si", 0.1668, 0.1658, 0.0562], ["Si", 0.3348, 0.5007, 0.0558], ["Si", 0.4991, 0.8332, 0.0563], ["Si", 0.4996, 0.3334, 0.0552], ["Si", 0.6664, 0.6671, 0.0555], ["Si", 0.8332, 0.9997, 0.0558], ["Si", 0.6661, 0.1666, 0.0559], ["Si", 0.833, 0.501, 0.0555], ["Si", 0.9996, 0.8337, 0.0558], ["Si", 0.9998, 0.3337, 0.0565], ["C", 0.1667, 0.5, 0.07], ["C", 0.3333, 0.8333, 0.07], ["C", 0.1667, 1.0, 0.07], ["C", 0.3333, 0.3333, 0.07], ["C", 0.5, 0.6667, 0.07], ["C", 0.5, 0.1667, 0.07], ["C", 0.6667, 0.5, 0.07], ["C", 0.8333, 0.8333, 0.07], ["C", 0.6667, 1.0, 0.07], ["C", 0.8333, 0.3333, 0.07], ["C", 0.0, 0.6667, 0.07], ["C", 0.0, 0.1667, 0.07], ["Si", 0.1667, 0.5, 0.1121], ["Si", 0.3333, 0.8333, 0.1121], ["Si", 0.1667, 1.0, 0.1121], ["Si", 0.3333, 0.3333, 0.1121], ["Si", 0.5, 0.6667, 0.1121], ["Si", 0.5, 0.1667, 0.1121], ["Si", 0.6667, 0.5, 0.1121], ["Si", 0.8333, 0.8333, 0.1121], ["Si", 0.6667, 1.0, 0.1121], ["Si", 0.8333, 0.3333, 0.1121], ["Si", 0.0, 0.6667, 0.1121], ["Si", 0.0, 0.1667, 0.1121], ["C", 0.1667, 0.6667, 0.1262], ["C", 0.3333, 0.0, 0.1262], ["C", 0.1667, 0.1667, 0.1262], ["C", 0.3333, 0.5, 0.1262], ["C", 0.5, 0.8333, 0.1262], ["C", 0.5, 0.3333, 0.1262], ["C", 0.6667, 0.6667, 0.1262], ["C", 0.8333, 0.0, 0.1262], ["C", 0.6667, 0.1667, 0.1262], ["C", 0.8333, 0.5, 0.1262], ["C", 0.0, 0.8333, 0.1262], ["C", 0.0, 0.3333, 0.1262], ["Si", 0.1667, 0.6667, 0.1682], ["Si", 0.3333, 0.0, 0.1682], ["Si", 0.1667, 0.1667, 0.1682], ["Si", 0.3333, 0.5, 0.1682], ["Si", 0.5, 0.8333, 0.1682], ["Si", 0.5, 0.3333, 0.1682], ["Si", 0.6667, 0.6667, 0.1682], ["Si", 0.8333, 0.0, 0.1682], ["Si", 0.6667, 0.1667, 0.1682], ["Si", 0.8333, 0.5, 0.1682], ["Si", 0.0, 0.8333, 0.1682], ["Si", 0.0, 0.3333, 0.1682], ["C", 1.0, 0.5, 0.1821], ["C", 0.1667, 0.8333, 0.1821], ["C", 0.0, 0.0, 0.1821], ["C", 0.1667, 0.3333, 0.1821], ["C", 0.3333, 0.6667, 0.1821], ["C", 0.3333, 0.1667, 0.1821], ["C", 0.5, 0.5, 0.1821], ["C", 0.6667, 0.8333, 0.1821], ["C", 0.5, 1.0, 0.1821], ["C", 0.6667, 0.3333, 0.1821], ["C", 0.8333, 0.6667, 0.1821], ["C", 0.8333, 0.1667, 0.1821], ["Si", 1.0, 0.5, 0.2242], ["Si", 0.1667, 0.8333, 0.2242], ["Si", 0.0, 0.0, 0.2242], ["Si", 0.1667, 0.3333, 0.2242], ["Si", 0.3333, 0.6667, 0.2242], ["Si", 0.3333, 0.1667, 0.2242], ["Si", 0.5, 0.5, 0.2242], ["Si", 0.6667, 0.8333, 0.2242], ["Si", 0.5, 1.0, 0.2242], ["Si", 0.6667, 0.3333, 0.2242], ["Si", 0.8333, 0.6667, 0.2242], ["Si", 0.8333, 0.1667, 0.2242], ["C", 0.1667, 0.6667, 0.2383], ["C", 0.3333, 0.0, 0.2383], ["C", 0.1667, 0.1667, 0.2383], ["C", 0.3333, 0.5, 0.2383], ["C", 0.5, 0.8333, 0.2383], ["C", 0.5, 0.3333, 0.2383], ["C", 0.6667, 0.6667, 0.2383], ["C", 0.8333, 0.0, 0.2383], ["C", 0.6667, 0.1667, 0.2383], ["C", 0.8333, 0.5, 0.2383], ["C", 0.0, 0.8333, 0.2383], ["C", 0.0, 0.3333, 0.2383], ["H", 0.1667, 0.6667, 0.2621], ["H", 0.3333, 0.0, 0.2621], ["H", 0.1667, 0.1667, 0.2621], ["H", 0.3333, 0.5, 0.2621], ["H", 0.5, 0.8333, 0.2621], ["H", 0.5, 0.3333, 0.2621], ["H", 0.6667, 0.6667, 0.2621], ["H", 0.8333, 0.0, 0.2621], ["H", 0.6667, 0.1667, 0.2621], ["H", 0.8333, 0.5, 0.2621], ["H", 0.0, 0.8333, 0.2621], ["H", 0.0, 0.3333, 0.2621], ["O", 0.6819, 0.3335, 0.9626], ["Ta", 0.0918, 0.2038, 0.9324], ["O", 0.8502, 0.5578, 0.8408], ["Ta", 0.2635, 0.5362, 0.8661], ["N", 0.8428, 0.5627, 0.6998], ["O", 0.5302, 0.5182, 0.9612], ["O", 0.1904, 0.2071, 0.7039], ["Ta", 0.665, 0.1707, 0.7444], ["N", 0.6197, 0.6025, 0.825], ["O", 0.6538, 0.1497, 0.7026], ["Ta", 0.1792, 0.0248, 0.7162], ["N", 0.7915, 0.904, 0.7928], ["O", 0.3127, 0.828, 0.781], ["N", 0.5944, 0.4915, 0.8905], ["N", 0.6105, 0.741, 0.9115], ["O", 0.7485, 0.0699, 0.7558], ["O", 0.4926, 0.2887, 0.8486], ["Ta", 0.8612, 0.2772, 0.8797], ["N", 0.4989, 0.4934, 0.6486], ["Ta", 0.6876, 0.0252, 0.6746], ["Ta", 0.3257, 0.8332, 0.6719], ["Ta", 0.81, 0.3969, 0.8124], ["O", 0.9908, 0.9911, 0.6459], ["N", 0.0219, 0.5365, 0.7966], ["O", 0.3063, 0.9789, 0.6978], ["Ta", 0.7572, 0.6373, 0.8623], ["N", 0.4559, 0.1756, 0.909], ["O", 0.843, 0.1775, 0.9646], ["Ta", 0.4652, 0.3874, 0.8172], ["O", 0.2871, 0.6902, 0.8405], ["Ta", 0.3412, 0.3392, 0.6716], ["Ta", 0.0332, 0.4472, 0.7574], ["O", 0.4772, 0.9847, 0.9643], ["O", 0.197, 0.6671, 0.6924], ["O", 0.0662, 0.4255, 0.864], ["Ta", 0.6621, 0.6132, 0.9265], ["Ta", 0.6818, 0.7122, 0.7863], ["O", 0.8066, 0.9847, 0.697], ["O", 0.9995, 0.2943, 0.9174], ["O", 0.9671, 0.3605, 0.7138], ["O", 0.8017, 0.3501, 0.7619], ["N", 0.6835, 0.8664, 0.6476], ["O", 0.7297, 0.1682, 0.9097], ["O", 0.8879, 0.8413, 0.8534], ["O", 0.3273, 0.6146, 0.9026], ["O", 0.1921, 0.3446, 0.6472], ["Ta", 0.6701, 0.495, 0.673], ["O", 0.1875, 0.8407, 0.6458], ["N", 0.0434, 0.6133, 0.7371], ["O", 0.3378, 0.168, 0.8046], ["O", 0.3785, 0.4055, 0.7797], ["O", 0.8543, 0.2354, 0.8057], ["Ta", 0.5068, 0.6795, 0.7151], ["O", 0.2892, 0.1655, 0.7489], ["O", 0.6678, 0.6797, 0.6969], ["N", 0.113, 0.9021, 0.7517], ["O", 0.8375, 0.699, 0.9618], ["O", 0.1657, 0.3203, 0.9665], ["O", 0.6372, 0.3822, 0.7995], ["O", 0.908, 0.1322, 0.8666], ["Ta", 0.4791, 0.7794, 0.9332], ["O", 0.0394, 0.111, 0.8186], ["Ta", 0.9966, 0.5197, 0.6921], ["O", 0.4817, 0.0877, 0.7618], ["O", 0.3239, 0.1375, 0.9628], ["O", 0.0107, 0.013, 0.9622], ["O", 0.8161, 0.1657, 0.6469], ["Ta", 0.9451, 0.7154, 0.735], ["O", 0.3298, 0.1845, 0.6471], ["O", 0.2324, 0.5176, 0.7523], ["O", 0.2146, 0.133, 0.8663], ["O", 0.152, 0.8782, 0.814], ["O", 0.0009, 0.0189, 0.9082], ["Ta", 0.9998, 0.8533, 0.9311], ["O", 0.6366, 0.8442, 0.9641], ["N", 0.8586, 0.7127, 0.9048], ["O", 0.148, 0.8394, 0.9624], ["O", 0.8079, 0.6587, 0.7655], ["O", 0.5024, 0.9949, 0.6475], ["O", 0.9959, 0.5006, 0.6489], ["O", 0.3558, 0.4791, 0.7088], ["Ta", 0.8309, 0.326, 0.9404], ["O", 0.3417, 0.4294, 0.847], ["N", 0.0562, 0.2476, 0.7601], ["O", 0.8766, 0.4373, 0.9047], ["Ta", 0.911, 0.1123, 0.7893], ["O", 0.7493, 0.2886, 0.8485], ["O", 0.6773, 0.36, 0.6464], ["Ta", 0.2879, 0.0159, 0.7799], ["Ta", 0.0183, 0.0431, 0.859], ["O", 0.26, 0.3037, 0.9105], ["O", 0.1744, 0.9143, 0.9107], ["Ta", 0.4095, 0.2883, 0.8861], ["O", 0.5077, 0.3558, 0.6952], ["O", 0.9835, 0.4796, 0.9637], ["O", 0.3401, 0.6664, 0.9634], ["O", 0.3436, 0.7001, 0.645], ["O", 0.9886, 0.8686, 0.7015], ["O", 0.4959, 0.8443, 0.697], ["N", 0.8125, 0.6793, 0.6473], ["Ta", 0.3556, 0.0126, 0.9329], ["Ta", 0.8348, 0.8468, 0.6693], ["N", 0.5534, 0.703, 0.754], ["Ta", 0.2515, 0.3401, 0.7465], ["Ta", 0.1828, 0.7235, 0.8098], ["O", 0.4276, 0.8981, 0.9124]]}, "structure_after_r2scan": {"lattice_angstrom": [[9.228, 5.328, 0.0], [-9.228, 5.328, 0.0], [0.0, 0.0, 44.912]], "sites_fractional": [["Si", 0.0012, 0.5001, 0.6115], ["Si", 0.1691, 0.833, 0.6096], ["Si", 0.0014, 0.0, 0.6094], ["Si", 0.1705, 0.3354, 0.6111], ["Si", 0.3362, 0.6695, 0.6089], ["Si", 0.3344, 0.1684, 0.6103], ["Si", 0.5018, 0.5023, 0.6105], ["Si", 0.6679, 0.8353, 0.6097], ["Si", 0.5021, 0.9998, 0.6101], ["Si", 0.6689, 0.3363, 0.6096], ["Si", 0.8323, 0.6675, 0.6097], ["Si", 0.8338, 0.1668, 0.6103], ["C", 0.1664, 0.6655, 0.5962], ["C", 0.3358, 0.002, 0.5969], ["C", 0.1676, 0.1676, 0.5966], ["C", 0.3347, 0.5016, 0.5964], ["C", 0.5023, 0.8357, 0.5954], ["C", 0.5012, 0.3342, 0.5962], ["C", 0.6664, 0.668, 0.5957], ["C", 0.8358, 0.0024, 0.5959], ["C", 0.6675, 0.1679, 0.5968], ["C", 0.8363, 0.5017, 0.5964], ["C", 0.0023, 0.8334, 0.5963], ["C", 0.0018, 0.3337, 0.5978], ["Si", 0.1659, 0.6659, 0.5542], ["Si", 0.334, 0.0006, 0.5543], ["Si", 0.1666, 0.1669, 0.5543], ["Si", 0.3337, 0.5002, 0.5543], ["Si", 0.5006, 0.8338, 0.5538], ["Si", 0.5001, 0.3335, 0.5542], ["Si", 0.6661, 0.6667, 0.5541], ["Si", 0.8337, 0.0005, 0.5541], ["Si", 0.6664, 0.1666, 0.5543], ["Si", 0.8342, 0.5005, 0.5543], ["Si", 0.0003, 0.833, 0.5542], ["Si", 0.0005, 0.3333, 0.5547], ["C", 0.1667, 0.5, 0.5402], ["C", 0.3333, 0.8333, 0.5402], ["C", 0.1667, 1.0, 0.5402], ["C", 0.3333, 0.3333, 0.5402], ["C", 0.5, 0.6667, 0.5402], ["C", 0.5, 0.1667, 0.5402], ["C", 0.6667, 0.5, 0.5402], ["C", 0.8333, 0.8333, 0.5402], ["C", 0.6667, 1.0, 0.5402], ["C", 0.8333, 0.3333, 0.5402], ["C", 0.0, 0.6667, 0.5402], ["C", 0.0, 0.1667, 0.5402], ["Si", 0.1667, 0.5, 0.4981], ["Si", 0.3333, 0.8333, 0.4981], ["Si", 0.1667, 1.0, 0.4981], ["Si", 0.3333, 0.3333, 0.4981], ["Si", 0.5, 0.6667, 0.4981], ["Si", 0.5, 0.1667, 0.4981], ["Si", 0.6667, 0.5, 0.4981], ["Si", 0.8333, 0.8333, 0.4981], ["Si", 0.6667, 1.0, 0.4981], ["Si", 0.8333, 0.3333, 0.4981], ["Si", 0.0, 0.6667, 0.4981], ["Si", 0.0, 0.1667, 0.4981], ["C", 0.1667, 0.6667, 0.484], ["C", 0.3333, 0.0, 0.484], ["C", 0.1667, 0.1667, 0.484], ["C", 0.3333, 0.5, 0.484], ["C", 0.5, 0.8333, 0.484], ["C", 0.5, 0.3333, 0.484], ["C", 0.6667, 0.6667, 0.484], ["C", 0.8333, 0.0, 0.484], ["C", 0.6667, 0.1667, 0.484], ["C", 0.8333, 0.5, 0.484], ["C", 0.0, 0.8333, 0.484], ["C", 0.0, 0.3333, 0.484], ["Si", 0.1667, 0.6667, 0.442], ["Si", 0.3333, 0.0, 0.442], ["Si", 0.1667, 0.1667, 0.442], ["Si", 0.3333, 0.5, 0.442], ["Si", 0.5, 0.8333, 0.442], ["Si", 0.5, 0.3333, 0.442], ["Si", 0.6667, 0.6667, 0.442], ["Si", 0.8333, 0.0, 0.442], ["Si", 0.6667, 0.1667, 0.442], ["Si", 0.8333, 0.5, 0.442], ["Si", 0.0, 0.8333, 0.442], ["Si", 0.0, 0.3333, 0.442], ["C", 1.0, 0.5, 0.4281], ["C", 0.1667, 0.8333, 0.4281], ["C", 0.0, 0.0, 0.4281], ["C", 0.1667, 0.3333, 0.4281], ["C", 0.3333, 0.6667, 0.4281], ["C", 0.3333, 0.1667, 0.4281], ["C", 0.5, 0.5, 0.4281], ["C", 0.6667, 0.8333, 0.4281], ["C", 0.5, 1.0, 0.4281], ["C", 0.6667, 0.3333, 0.4281], ["C", 0.8333, 0.6667, 0.4281], ["C", 0.8333, 0.1667, 0.4281], ["Si", 1.0, 0.5, 0.3859], ["Si", 0.1667, 0.8333, 0.3859], ["Si", 0.0, 0.0, 0.3859], ["Si", 0.1667, 0.3333, 0.3859], ["Si", 0.3333, 0.6667, 0.3859], ["Si", 0.3333, 0.1667, 0.3859], ["Si", 0.5, 0.5, 0.3859], ["Si", 0.6667, 0.8333, 0.3859], ["Si", 0.5, 1.0, 0.3859], ["Si", 0.6667, 0.3333, 0.3859], ["Si", 0.8333, 0.6667, 0.3859], ["Si", 0.8333, 0.1667, 0.3859], ["C", 0.1667, 0.6667, 0.3719], ["C", 0.3333, 0.0, 0.3719], ["C", 0.1667, 0.1667, 0.3719], ["C", 0.3333, 0.5, 0.3719], ["C", 0.5, 0.8333, 0.3719], ["C", 0.5, 0.3333, 0.3719], ["C", 0.6667, 0.6667, 0.3719], ["C", 0.8333, 0.0, 0.3719], ["C", 0.6667, 0.1667, 0.3719], ["C", 0.8333, 0.5, 0.3719], ["C", 0.0, 0.8333, 0.3719], ["C", 0.0, 0.3333, 0.3719], ["H", 0.1667, 0.6667, 0.3481], ["H", 0.3333, 0.0, 0.3481], ["H", 0.1667, 0.1667, 0.3481], ["H", 0.3333, 0.5, 0.3481], ["H", 0.5, 0.8333, 0.3481], ["H", 0.5, 0.3333, 0.3481], ["H", 0.6667, 0.6667, 0.3481], ["H", 0.8333, 0.0, 0.3481], ["H", 0.6667, 0.1667, 0.3481], ["H", 0.8333, 0.5, 0.3481], ["H", 0.0, 0.8333, 0.3481], ["H", 0.0, 0.3333, 0.3481], ["Si", 0.9983, 0.496, 0.0002], ["Si", 0.163, 0.8313, 0.0001], ["Si", 0.9993, 0.9993, 0.9999], ["Si", 0.1667, 0.3305, 0.0021], ["Si", 0.3318, 0.6642, 0.0002], ["Si", 0.3272, 0.158, 0.9982], ["Si", 0.5036, 0.5006, 0.9976], ["Si", 0.6583, 0.8336, 0.9994], ["Si", 0.4954, 0.9988, 0.002], ["Si", 0.6669, 0.3323, 0.9993], ["Si", 0.8326, 0.6707, 0.9994], ["Si", 0.8325, 0.1649, 0.0018], ["C", 0.1643, 0.6641, 0.0132], ["C", 0.3285, 0.9969, 0.0149], ["C", 0.1656, 0.1633, 0.0144], ["C", 0.3357, 0.4989, 0.0133], ["C", 0.4952, 0.832, 0.015], ["C", 0.4975, 0.3299, 0.0114], ["C", 0.6652, 0.668, 0.013], ["C", 0.8308, 0.9967, 0.0133], ["C", 0.6655, 0.1666, 0.0144], ["C", 0.832, 0.5015, 0.013], ["C", 0.9981, 0.833, 0.014], ["C", 0.0003, 0.3322, 0.0151], ["Si", 0.1664, 0.6663, 0.0557], ["Si", 0.332, 0.9995, 0.0562], ["Si", 0.1666, 0.1654, 0.0561], ["Si", 0.3346, 0.5, 0.0557], ["Si", 0.4989, 0.8328, 0.0563], ["Si", 0.4992, 0.3324, 0.0549], ["Si", 0.6663, 0.6669, 0.0554], ["Si", 0.8328, 0.9989, 0.0558], ["Si", 0.6663, 0.1669, 0.0562], ["Si", 0.8329, 0.5004, 0.0556], ["Si", 0.9996, 0.8334, 0.056], ["Si", 0.0002, 0.3333, 0.0565], ["C", 0.1667, 0.5, 0.07], ["C", 0.3333, 0.8333, 0.07], ["C", 0.1667, 1.0, 0.07], ["C", 0.3333, 0.3333, 0.07], ["C", 0.5, 0.6667, 0.07], ["C", 0.5, 0.1667, 0.07], ["C", 0.6667, 0.5, 0.07], ["C", 0.8333, 0.8333, 0.07], ["C", 0.6667, 1.0, 0.07], ["C", 0.8333, 0.3333, 0.07], ["C", 0.0, 0.6667, 0.07], ["C", 0.0, 0.1667, 0.07], ["Si", 0.1667, 0.5, 0.1121], ["Si", 0.3333, 0.8333, 0.1121], ["Si", 0.1667, 1.0, 0.1121], ["Si", 0.3333, 0.3333, 0.1121], ["Si", 0.5, 0.6667, 0.1121], ["Si", 0.5, 0.1667, 0.1121], ["Si", 0.6667, 0.5, 0.1121], ["Si", 0.8333, 0.8333, 0.1121], ["Si", 0.6667, 1.0, 0.1121], ["Si", 0.8333, 0.3333, 0.1121], ["Si", 0.0, 0.6667, 0.1121], ["Si", 0.0, 0.1667, 0.1121], ["C", 0.1667, 0.6667, 0.1262], ["C", 0.3333, 0.0, 0.1262], ["C", 0.1667, 0.1667, 0.1262], ["C", 0.3333, 0.5, 0.1262], ["C", 0.5, 0.8333, 0.1262], ["C", 0.5, 0.3333, 0.1262], ["C", 0.6667, 0.6667, 0.1262], ["C", 0.8333, 0.0, 0.1262], ["C", 0.6667, 0.1667, 0.1262], ["C", 0.8333, 0.5, 0.1262], ["C", 0.0, 0.8333, 0.1262], ["C", 0.0, 0.3333, 0.1262], ["Si", 0.1667, 0.6667, 0.1682], ["Si", 0.3333, 0.0, 0.1682], ["Si", 0.1667, 0.1667, 0.1682], ["Si", 0.3333, 0.5, 0.1682], ["Si", 0.5, 0.8333, 0.1682], ["Si", 0.5, 0.3333, 0.1682], ["Si", 0.6667, 0.6667, 0.1682], ["Si", 0.8333, 0.0, 0.1682], ["Si", 0.6667, 0.1667, 0.1682], ["Si", 0.8333, 0.5, 0.1682], ["Si", 0.0, 0.8333, 0.1682], ["Si", 0.0, 0.3333, 0.1682], ["C", 1.0, 0.5, 0.1821], ["C", 0.1667, 0.8333, 0.1821], ["C", 0.0, 0.0, 0.1821], ["C", 0.1667, 0.3333, 0.1821], ["C", 0.3333, 0.6667, 0.1821], ["C", 0.3333, 0.1667, 0.1821], ["C", 0.5, 0.5, 0.1821], ["C", 0.6667, 0.8333, 0.1821], ["C", 0.5, 1.0, 0.1821], ["C", 0.6667, 0.3333, 0.1821], ["C", 0.8333, 0.6667, 0.1821], ["C", 0.8333, 0.1667, 0.1821], ["Si", 1.0, 0.5, 0.2242], ["Si", 0.1667, 0.8333, 0.2242], ["Si", 0.0, 0.0, 0.2242], ["Si", 0.1667, 0.3333, 0.2242], ["Si", 0.3333, 0.6667, 0.2242], ["Si", 0.3333, 0.1667, 0.2242], ["Si", 0.5, 0.5, 0.2242], ["Si", 0.6667, 0.8333, 0.2242], ["Si", 0.5, 1.0, 0.2242], ["Si", 0.6667, 0.3333, 0.2242], ["Si", 0.8333, 0.6667, 0.2242], ["Si", 0.8333, 0.1667, 0.2242], ["C", 0.1667, 0.6667, 0.2383], ["C", 0.3333, 0.0, 0.2383], ["C", 0.1667, 0.1667, 0.2383], ["C", 0.3333, 0.5, 0.2383], ["C", 0.5, 0.8333, 0.2383], ["C", 0.5, 0.3333, 0.2383], ["C", 0.6667, 0.6667, 0.2383], ["C", 0.8333, 0.0, 0.2383], ["C", 0.6667, 0.1667, 0.2383], ["C", 0.8333, 0.5, 0.2383], ["C", 0.0, 0.8333, 0.2383], ["C", 0.0, 0.3333, 0.2383], ["H", 0.1667, 0.6667, 0.2621], ["H", 0.3333, 0.0, 0.2621], ["H", 0.1667, 0.1667, 0.2621], ["H", 0.3333, 0.5, 0.2621], ["H", 0.5, 0.8333, 0.2621], ["H", 0.5, 0.3333, 0.2621], ["H", 0.6667, 0.6667, 0.2621], ["H", 0.8333, 0.0, 0.2621], ["H", 0.6667, 0.1667, 0.2621], ["H", 0.8333, 0.5, 0.2621], ["H", 0.0, 0.8333, 0.2621], ["H", 0.0, 0.3333, 0.2621], ["O", 0.6871, 0.3373, 0.9619], ["Ta", 0.1103, 0.1884, 0.9335], ["O", 0.859, 0.5334, 0.8404], ["Ta", 0.2714, 0.5066, 0.8663], ["N", 0.8468, 0.5443, 0.6989], ["O", 0.5301, 0.5147, 0.961], ["O", 0.1999, 0.1941, 0.7047], ["Ta", 0.6631, 0.1416, 0.7459], ["N", 0.6281, 0.5771, 0.8245], ["O", 0.6578, 0.1335, 0.7041], ["Ta", 0.1768, 0.0055, 0.7163], ["N", 0.8039, 0.8728, 0.7914], ["O", 0.312, 0.7985, 0.7813], ["N", 0.6031, 0.4703, 0.8899], ["N", 0.6258, 0.7241, 0.9118], ["O", 0.7449, 0.0385, 0.7571], ["O", 0.4993, 0.2613, 0.8485], ["Ta", 0.8668, 0.2482, 0.8815], ["N", 0.4993, 0.4876, 0.6488], ["Ta", 0.6881, 0.0146, 0.6744], ["Ta", 0.3267, 0.8222, 0.6718], ["Ta", 0.817, 0.3677, 0.8132], ["O", 0.9913, 0.9833, 0.6461], ["N", 0.0261, 0.5061, 0.797], ["O", 0.3077, 0.9642, 0.6984], ["Ta", 0.7631, 0.6108, 0.8619], ["N", 0.4538, 0.1553, 0.91], ["O", 0.836, 0.1719, 0.9657], ["Ta", 0.4731, 0.3583, 0.8169], ["O", 0.2909, 0.6584, 0.8407], ["Ta", 0.3423, 0.3333, 0.6712], ["Ta", 0.0349, 0.423, 0.7571], ["O", 0.4835, 0.0052, 0.9662], ["O", 0.2002, 0.6567, 0.693], ["O", 0.0766, 0.3912, 0.8655], ["Ta", 0.6701, 0.5922, 0.9268], ["Ta", 0.6802, 0.6835, 0.7853], ["O", 0.8067, 0.9733, 0.6972], ["O", 0.9984, 0.2567, 0.9186], ["O", 0.978, 0.3442, 0.7125], ["O", 0.8058, 0.3205, 0.7622], ["N", 0.6842, 0.8554, 0.6478], ["O", 0.7294, 0.1546, 0.9108], ["O", 0.8938, 0.8168, 0.8541], ["O", 0.3379, 0.5907, 0.9028], ["O", 0.1919, 0.339, 0.6476], ["Ta", 0.6731, 0.4857, 0.6735], ["O", 0.1899, 0.8341, 0.646], ["N", 0.0411, 0.5882, 0.7376], ["O", 0.3404, 0.1403, 0.8051], ["O", 0.3917, 0.3823, 0.7786], ["O", 0.8562, 0.2034, 0.8063], ["Ta", 0.5101, 0.6677, 0.7144], ["O", 0.2816, 0.1362, 0.7501], ["O", 0.6736, 0.6671, 0.6973], ["N", 0.1112, 0.8762, 0.7515], ["O", 0.84, 0.691, 0.9622], ["O", 0.1676, 0.3148, 0.9661], ["O", 0.6439, 0.3533, 0.7999], ["O", 0.9073, 0.0993, 0.8675], ["Ta", 0.4784, 0.747, 0.9325], ["O", 0.0403, 0.0853, 0.8187], ["Ta", 0.0023, 0.5028, 0.6915], ["O", 0.4794, 0.0604, 0.7632], ["O", 0.3084, 0.1299, 0.9618], ["O", 0.0082, 0.0022, 0.9625], ["O", 0.8162, 0.1581, 0.6472], ["Ta", 0.9433, 0.6917, 0.7347], ["O", 0.3296, 0.1782, 0.6471], ["O", 0.2335, 0.4903, 0.7543], ["O", 0.2209, 0.1112, 0.8663], ["O", 0.1548, 0.8503, 0.8145], ["O", 0.015, 0.001, 0.9084], ["Ta", 0.0039, 0.8358, 0.9312], ["O", 0.6287, 0.8353, 0.9639], ["N", 0.8667, 0.6879, 0.9054], ["O", 0.1547, 0.8348, 0.9635], ["O", 0.7998, 0.6249, 0.7638], ["O", 0.5037, 0.987, 0.6477], ["O", 0.9994, 0.4933, 0.6484], ["O", 0.3572, 0.4671, 0.7092], ["Ta", 0.8331, 0.318, 0.9411], ["O", 0.353, 0.4046, 0.8464], ["N", 0.0599, 0.2206, 0.7599], ["O", 0.8978, 0.4203, 0.9044], ["Ta", 0.9142, 0.0833, 0.7887], ["O", 0.76, 0.2653, 0.8496], ["O", 0.6772, 0.3521, 0.6462], ["Ta", 0.285, 0.9859, 0.7805], ["Ta", 0.0234, 0.0177, 0.8593], ["O", 0.2727, 0.2965, 0.9092], ["O", 0.1767, 0.884, 0.911], ["Ta", 0.4143, 0.2677, 0.8856], ["O", 0.5097, 0.3476, 0.6952], ["O", 0.9849, 0.4731, 0.9639], ["O", 0.3365, 0.6609, 0.9638], ["O", 0.3435, 0.6897, 0.6449], ["O", 0.9861, 0.8514, 0.702], ["O", 0.498, 0.8336, 0.6963], ["N", 0.8145, 0.6711, 0.6476], ["Ta", 0.3554, 0.9936, 0.9345], ["Ta", 0.8374, 0.8381, 0.6693], ["N", 0.5519, 0.6863, 0.7534], ["Ta", 0.2572, 0.3183, 0.7464], ["Ta", 0.1861, 0.6945, 0.8106], ["O", 0.4365, 0.8805, 0.916]]}, "definitions": "The barrier for holes is the channel's valence edge less the insulator's, and that for electrons is the insulator's conduction edge less the channel's. By our own rule, the glass's valence edge passes over one filled level for every 20 anions, which in oxides usually puts it 0.2 to 0.7 eV under the highest, and with nitrogen can put it further. Its conduction edge passes over up to as many empty levels that are spread over fewer than ten atoms.", "run_times": ["r²SCAN and HSE06 on the channel's crystal (8 atoms): 8 s on 16 vCPUs (Intel Xeon).", "melt, quench and vibrations of the glass with PET-MAD, 6 runs (98 atoms): 875 to 1,927 s each on 4 vCPUs (AMD EPYC, Intel Xeon).", "r²SCAN relaxation of the glass in the DFT code, 6 runs (98 atoms): 231 to 606 s each on 16 vCPUs (AMD EPYC, Intel Xeon).", "levels of the glass in the DFT code, once with HSE06 and twice with dielectric-dependent PBE0, 6 runs (98 atoms): 158 to 317 s each on 16 vCPUs (AMD EPYC).", "melt and quench of the insulator on the channel with PET-MAD, 10 runs (274 atoms): 662 to 1,821 s each on 16 vCPUs (AMD EPYC, Intel Xeon).", "r²SCAN relaxation of the stack in the DFT code, 10 runs (370 atoms): 206 to 547 s each on 16 vCPUs (AMD EPYC, Intel Xeon)."]}